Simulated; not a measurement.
{"formula": "C15H10ClNO4S", "space_group": "P-1", "property": "effective masses", "method": {"name": "r²SCAN+rVV10 without spin–orbit coupling or phonons, as the bare bands' conductivity masses, averaged over each edge's carriers at 300 K", "program": "The DFT code and BoltzTraP2 26.3.1"}, "notes": ["A carrier's mass is the harmonic mean over directions.", "The distance to the next band is the least at one k-point, among the states within 0.1 eV of the edge.", "A density-of-states mass gives the effective density of states at 300 K, and can lie under the conductivity mass where a band isn't parabolic.", "Values are capped at 50 mₑ. A heavier mass is only rough, and the interpolation's noise can make it far too light.", "Coordinates of k are in the reciprocal axes of the conventional cell."], "caution": "Some of these results are doubtful; see the notes after them.", "structure": {"cell": {"a": 4.588, "b": 11.802, "c": 12.535, "alpha": 79.53, "beta": 87.26, "gamma": 89.32}, "sites": [["C", "2i", -0.0294, 0.1831, 0.3586], ["C", "2i", 0.1115, 0.0891, 0.3156], ["C", "2i", 0.1131, 0.5915, 0.2852], ["C", "2i", 0.0927, 0.0783, 0.2063], ["C", "2i", 0.2333, 0.7451, 0.698], ["C", "2i", 0.1773, 0.6341, 0.1758], ["C", "2i", 0.2248, 0.9881, 0.1649], ["C", "2i", 0.2713, 0.0058, 0.3829], ["C", "2i", 0.2571, 0.497, 0.3407], ["C", "2i", 0.3613, 0.6516, 0.6511], ["C", "2i", 0.4618, 0.5158, 0.8254], ["C", "2i", 0.3838, 0.907, 0.2334], ["C", "2i", 0.4076, 0.9163, 0.342], ["C", "2i", 0.3943, 0.5808, 0.1215], ["C", "2i", 0.5316, 0.5585, 0.7157], ["H", "2i", 0.0837, 0.7398, 0.5243], ["H", "2i", 0.0628, 0.7087, 0.1343], ["H", "2i", 0.2141, 0.4676, 0.4269], ["H", "2i", 0.2862, 0.5539, 0.8678], ["H", "2i", 0.2074, 0.982, 0.0803], ["H", "2i", 0.2824, 0.0123, 0.4675], ["H", "2i", 0.5099, 0.7442, 0.8312], ["H", "2i", 0.4682, 0.1471, 0.6046], ["H", "2i", 0.5099, 0.1634, 0.798], ["H", "2i", 0.544, 0.3836, 0.9622], ["O", "2i", 0.0511, 0.1977, 0.4553], ["O", "2i", 0.2097, 0.8451, 0.9678], ["O", "2i", 0.1589, 0.2797, 0.0893], ["O", "2i", 0.323, 0.6478, 0.5536], ["N", "2i", 0.311, 0.7664, 0.7997], ["S", "2i", -0.0648, 0.1922, 0.1186], ["Cl", "2i", 0.1499, 0.339, 0.6459]], "relaxed_in": "r²SCAN+rVV10", "starting_structure": "a measured one from the Crystallography Open Database"}, "values": {"electron_mass_mₑ": 2.4, "electron_masses_by_direction_mₑ": {"at 30° from the normal to the bc plane": 1.2, "at 9° from [110]": 2.3, "normal to the ab plane": "over 50"}, "electron_density_of_states_mass_mₑ": 2.9, "effective_density_of_conduction_states_at_300_K_per_cm3": 1.2e+20, "conduction_bottom_at": "zone-boundary point k = (0, 0, 0.5)", "distance_to_the_next_conduction_band_eV": 0.05, "hole_mass_mₑ": 13, "hole_masses_by_direction_mₑ": {"at 18° from b": 5.8, "at 18° from a": 19, "normal to the ab plane": "over 50"}, "hole_density_of_states_mass_mₑ": 9.3, "effective_density_of_valence_states_at_300_K_per_cm3": 7.1e+20, "valence_top_at": "zone-boundary point k = (0.5, 0.5, 0.5)", "distance_to_the_next_valence_band_eV": 0.04}, "ground_state": {"method": "r²SCAN+rVV10", "program": "dft", "energy_above_hull_meV_per_atom": 291, "magnetic_order": "none"}, "notes_on_the_results": {"notes": ["Electrons, whose edge lies at the zone-boundary point k = (0, 0, 0.5): 1.24 mₑ at 30° from the normal to the bc plane, 2.29 at 9° from [110] and 280 normal to the ab plane, with a harmonic mean of 2.41. Their density-of-states mass, with all bands and valleys, is 2.89 mₑ. At the edge's own wavevector, the next band lies 0.09 eV higher. Among the states within 0.1 eV of the edge, that vertical distance falls to about 0.05 eV.", "Holes, whose edge lies at the zone-boundary point k = (0.5, 0.5, 0.5): 5.75 mₑ at 18° from b, 18.6 at 18° from a and 400 normal to the ab plane, with a harmonic mean of 13.0. Their density-of-states mass, with all bands and valleys, is 9.27 mₑ. At the edge's own wavevector, the next band lies 0.10 eV lower. Among the states within 0.1 eV of the edge, that vertical distance falls to about 0.04 eV.", "The remaining notes are on the crystal's structure and ground state.", "The crystal's relaxation moved far from the starting structure.", "Its volume ends 7% smaller than in the measured structure from which it began. The calculation leaves out thermal and zero-point expansion.", "In our tests on crystals of molecules, so narrow a gap in r²SCAN+rVV10 was typically 25 to 40% narrower than HSE06's, which may itself be too narrow."], "on_the_method": {"known_error": "We have no test on crystals of molecules or on bands as narrow as its holes', whose masses depend strongly on the functional, and whose real carriers often hop as small polarons."}}, "run_times": {"this_property": ["r²SCAN+rVV10 single point with band energies, 6 runs (64 atoms, 16 k-points): from 7 s (bands at 1 k-point) to 2.1 min (bands at 320 k-points) on 16 vCPUs, summing to 5.0 min.", "BoltzTraP2, band interpolation and Boltzmann transport (64 atoms, 6 bands, 459 irreducible k-points): 4 s on 4 vCPUs (AMD EPYC).", "Together these used 81 vCPU-minutes."]}}